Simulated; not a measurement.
{"formula": "Sc4S", "space_group": "R-3m", "property": "vacancy", "of": {"defect": "Sc vacancy", "site": ["Sc", "6c", 0, 0, 0.381], "charge": 0}, "method": {"name": "r²SCAN supercell, relaxed in a fixed cell", "program": "dft", "known_error": "In 25 pure metals the vacancy's energy was 0.3 eV from the measured one on average and up to 1.1 eV off; no alloy or metallic compound was checked, and of magnetic compounds only two oxides, whose O vacancies were 0.3 and 0.9 eV too high."}, "notes": ["It is in an antiferromagnetic supercell of 90 atoms that repeats every 10.3 Å.", "An element's sites are numbered in the order in which the structure lists them.", "The remaining notes are on the crystal's structure and ground state.", "r²SCAN can give a metal moments that are too large, or that the real one lacks, and can choose the wrong order."], "caution": "Some of these results are doubtful; see the notes after them.", "values": {"formation_energy_with_its_atom_put_in_its_element_eV": 2.12, "the_same_with_no_atom_moved_eV": 2.21, "element_as": "hcp Sc (space group P6_3/mmc, ferromagnetic in r²SCAN, unlike the real metal; the moments lower that metal by about 40 meV per Sc atom)", "change_of_net_moment_muB": 0.4}, "structure": {"cell": {"a": 3.438, "c": 33.465}, "sites": [["Sc", "6c", 0, 0, 0.2056], ["Sc", "6c", 0, 0, 0.381], ["S", "3a", 0, 0, 0]], "relaxed_in": "r²SCAN", "starting_structure": "a calculated one from the Alexandria database"}, "ground_state": {"method": "r²SCAN", "program": "dft", "energy_above_hull_meV_per_atom": 63, "magnetic_order": "antiferromagnetic"}, "notes_on_the_results": {"notes": ["Of the sites that DFT relaxed, the cheapest is Sc2.", "Relaxing moves the nearest atoms: 3 S by 0.04 Å inwards.", "A learned potential (PET-OMat) gave DFT its first guesses, and found no other low minimum by pushing the atoms around this vacancy. Also relaxed: Sc1, 0.06 eV higher (its largest move is Sc's 0.07 Å).", "The crystal lies above a mixture that has elemental Sc, so Sc's chemical potential in it may be above the element's, which would raise the energy by as much."]}, "run_times": {"this_property": ["The learned potential PET-OMat, relaxations of a supercell with a vacancy (89 atoms, 2 defect positions): 38 s on 16 vCPUs (AMD EPYC).", "r²SCAN relaxation in a fixed cell, 3 runs (9 k-points, spin-polarised, 4 steps): from 4.0 min to 4.6 min (both of those: 89 atoms) on 16 vCPUs (AMD EPYC), summing to 13 min.", "r²SCAN single point, 6 runs (spin-polarised): from 32 s (10 atoms, 81 k-points) to 21 min (89 atoms, 72 k-points) on 16 vCPUs, summing to 47 min.", "Together these used 16 vCPU-hours.", "Its runs, timed or not, include those on the perfect crystal, but not any shared ones behind its element's energy."]}}